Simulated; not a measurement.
{"series": "On chlorinated monoclinic HfO₂(-111), with 9.2 Cl per nm², one Hf atom takes one Me₂amd after another", "what_changes": "their number", "about": "These values are gathered from the members' own records, and the series may have further members that aren't given here. A pair of members is compared in the methods that have both. The methods disagree on it if two put it in opposite orders, each by more than any stated margin, and it's otherwise too close to tell if one is within that margin. Signs are counted likewise. A percentage is null where the mean size is within the margin. Agreement between methods doesn't show that they're right.", "quantities": [{"quantity": "the energy to take up the last ligand from its acid, in eV", "methods_and_checks": ["A model of a step in thermal atomic layer etching. Materials and reagents are varied systematically, so this pair needn't be a known or workable etch. Each value is the energy of its equation's right side less the left, so a large positive one is a very unfavourable step. What isn't in square brackets is a gas. Each gas is the one written molecule, though some would condense or form dimers, as those of Al and Ga do strongly. Plane-wave PAW DFT, with no zero-point terms. Learned potentials proposed the structures, r²SCAN+rVV10 converged them, and any other method is a single point on those. RPBE has no dispersion term, so can put a state that dispersion binds, as it does a large adsorbed molecule, far too high. This sort missed our check against the temperatures at which chlorosilanes and TiCl₄ begin to etch fluoride powders, which tests only an order. Over 17 cases, the energy of an atom's whole removal from one flat face in r²SCAN+rVV10 put 28 of 38 like pairs (74%) in the measured order, where the mark was 75% and chance gives 50%. Those cases rest on seven slabs, and no other ligand or sort of surface was tested. With two or more ligands on the atom, one search alone can miss a far lower form. "], "members": [{"member": "1", "note": "[surface] + H(Me₂amd) → [Hf with 1 Me₂amd] + HCl. It starts from a rebuilt surface, 0.76 eV below the prepared one in r²SCAN+rVV10, in which the Hf atom has already come out onto the surface, 3.2 Å from its site, and has 5 Cl and 1 O as neighbours. Some O and Cl have also changed sites. Me₂amd is N,N'-dimethylacetamidinate. Its own record lists a doubt.", "r²SCAN+rVV10": -0.34, "HSE06-D3(BJ)": -0.34, "rev-vdW-DF2": -0.3, "RPBE": 0.39, "ωB97M-V": -0.47}, {"member": "2", "note": "[Hf with 1 Me₂amd] + H(Me₂amd) → [Hf with 2 Me₂amd] + HCl. It starts from a rebuilt surface, 0.76 eV below the prepared one in r²SCAN+rVV10, in which the Hf atom has already come out onto the surface, 3.2 Å from its site, and has 5 Cl and 1 O as neighbours. Some O and Cl have also changed sites. With 2 Me₂amd, 1 of the surface's own Cl has gone to a new site, and that state's energy includes this, on which the methods can differ much. Me₂amd is N,N'-dimethylacetamidinate. Its own record lists a doubt.", "r²SCAN+rVV10": 0.37, "HSE06-D3(BJ)": 0.39, "rev-vdW-DF2": 0.43, "RPBE": 1.57, "ωB97M-V": 0.21}, {"member": "3", "note": "[Hf with 2 Me₂amd] + H(Me₂amd) → [Hf with 3 Me₂amd] + HCl. It starts from a rebuilt surface, 0.76 eV below the prepared one in r²SCAN+rVV10, in which the Hf atom has already come out onto the surface, 3.2 Å from its site, and has 5 Cl and 1 O as neighbours. Some O and Cl have also changed sites. With 2 Me₂amd, 1 of the surface's own Cl has gone to a new site, and that state's energy includes this, on which the methods can differ much. With 3 Me₂amd, 1 of the surface's own O has changed site. That state's energy includes this, on which the methods can differ much. With 3 Me₂amd, the Hf atom has moved 4.5 Å from its place in the rebuilt surface, and is already partly removed. Me₂amd is N,N'-dimethylacetamidinate. Its own record lists a doubt.", "r²SCAN+rVV10": 0.69, "HSE06-D3(BJ)": 0.7, "rev-vdW-DF2": 0.51, "ωB97M-V": 0.77}]}, {"quantity": "the energy for the atom to leave with its ligands, in eV", "methods_and_checks": ["A model of a step in thermal atomic layer etching. Materials and reagents are varied systematically, so this pair needn't be a known or workable etch. Each value is the energy of its equation's right side less the left, so a large positive one is a very unfavourable step. What isn't in square brackets is a gas. Each gas is the one written molecule, though some would condense or form dimers, as those of Al and Ga do strongly. Plane-wave PAW DFT, with no zero-point terms. Learned potentials proposed the structures, r²SCAN+rVV10 converged them, and any other method is a single point on those. RPBE has no dispersion term, so can put a state that dispersion binds, as it does a large adsorbed molecule, far too high. This sort missed our check against the temperatures at which chlorosilanes and TiCl₄ begin to etch fluoride powders, which tests only an order. Over 17 cases, the energy of an atom's whole removal from one flat face in r²SCAN+rVV10 put 28 of 38 like pairs (74%) in the measured order, where the mark was 75% and chance gives 50%. Those cases rest on seven slabs, and no other ligand or sort of surface was tested. With two or more ligands on the atom, one search alone can miss a far lower form. "], "members": [{"member": "1", "note": "[Hf with 1 Me₂amd] → [vacancy] + HfCl₃(Me₂amd). It starts from a rebuilt surface, 0.76 eV below the prepared one in r²SCAN+rVV10, in which the Hf atom has already come out onto the surface, 3.2 Å from its site, and has 5 Cl and 1 O as neighbours. Some O and Cl have also changed sites. Around the vacancy, 1 of the surface's own O has changed site. That state's energy includes this, on which the methods can differ much. Its own record lists a doubt.", "r²SCAN+rVV10": 2.55, "HSE06-D3(BJ)": 2.78, "rev-vdW-DF2": 2.12, "ωB97M-V": 2.85}, {"member": "2", "note": "[Hf with 2 Me₂amd] → [vacancy] + HfCl₂(Me₂amd)₂. It starts from a rebuilt surface, 0.76 eV below the prepared one in r²SCAN+rVV10, in which the Hf atom has already come out onto the surface, 3.2 Å from its site, and has 5 Cl and 1 O as neighbours. Some O and Cl have also changed sites. With 2 Me₂amd, 1 of the surface's own Cl has gone to a new site, and that state's energy includes this, on which the methods can differ much. Around the vacancy, 1 of the surface's own O has changed site. That state's energy includes this, on which the methods can differ much. Its own record lists a doubt.", "r²SCAN+rVV10": 2.32, "HSE06-D3(BJ)": 2.55, "rev-vdW-DF2": 1.85, "RPBE": -1.24, "ωB97M-V": 2.71}, {"member": "3", "note": "[Hf with 3 Me₂amd] → [vacancy] + HfCl(Me₂amd)₃. It starts from a rebuilt surface, 0.76 eV below the prepared one in r²SCAN+rVV10, in which the Hf atom has already come out onto the surface, 3.2 Å from its site, and has 5 Cl and 1 O as neighbours. Some O and Cl have also changed sites. With 3 Me₂amd, 1 of the surface's own O has changed site. That state's energy includes this, on which the methods can differ much. With 3 Me₂amd, the Hf atom has moved 4.5 Å from its place in the rebuilt surface, and is already partly removed. Around the vacancy, 1 of the surface's own O has changed site. That state's energy includes this, on which the methods can differ much. Its own record lists a doubt.", "r²SCAN+rVV10": 2.02, "HSE06-D3(BJ)": 2.32, "rev-vdW-DF2": 1.71, "ωB97M-V": 2.31}]}, {"quantity": "the energy of the whole removal from this site, in eV", "methods_and_checks": ["A model of a step in thermal atomic layer etching. Materials and reagents are varied systematically, so this pair needn't be a known or workable etch. Each value is the energy of its equation's right side less the left, so a large positive one is a very unfavourable step. What isn't in square brackets is a gas. Each gas is the one written molecule, though some would condense or form dimers, as those of Al and Ga do strongly. Plane-wave PAW DFT, with no zero-point terms. Learned potentials proposed the structures, r²SCAN+rVV10 converged them, and any other method is a single point on those. RPBE has no dispersion term, so can put a state that dispersion binds, as it does a large adsorbed molecule, far too high. This sort missed our check against the temperatures at which chlorosilanes and TiCl₄ begin to etch fluoride powders, which tests only an order. Over 17 cases, the energy of an atom's whole removal from one flat face in r²SCAN+rVV10 put 28 of 38 like pairs (74%) in the measured order, where the mark was 75% and chance gives 50%. Those cases rest on seven slabs, and no other ligand or sort of surface was tested. With two or more ligands on the atom, one search alone can miss a far lower form. "], "members": [{"member": "1", "note": "[surface] + H(Me₂amd) → [vacancy] + HfCl₃(Me₂amd) + HCl. It starts from a rebuilt surface, 0.76 eV below the prepared one in r²SCAN+rVV10, in which the Hf atom has already come out onto the surface, 3.2 Å from its site, and has 5 Cl and 1 O as neighbours. Some O and Cl have also changed sites. Around the vacancy, 1 of the surface's own O has changed site. That state's energy includes this, on which the methods can differ much. Its own record lists a doubt.", "r²SCAN+rVV10": 2.21, "HSE06-D3(BJ)": 2.45, "rev-vdW-DF2": 1.82, "ωB97M-V": 2.38}, {"member": "2", "note": "[surface] + 2 H(Me₂amd) → [vacancy] + HfCl₂(Me₂amd)₂ + 2 HCl. It starts from a rebuilt surface, 0.76 eV below the prepared one in r²SCAN+rVV10, in which the Hf atom has already come out onto the surface, 3.2 Å from its site, and has 5 Cl and 1 O as neighbours. Some O and Cl have also changed sites. Around the vacancy, 1 of the surface's own O has changed site. That state's energy includes this, on which the methods can differ much. Its own record lists a doubt.", "r²SCAN+rVV10": 2.35, "HSE06-D3(BJ)": 2.6, "rev-vdW-DF2": 1.97, "ωB97M-V": 2.45}, {"member": "3", "note": "[surface] + 3 H(Me₂amd) → [vacancy] + HfCl(Me₂amd)₃ + 3 HCl. It starts from a rebuilt surface, 0.76 eV below the prepared one in r²SCAN+rVV10, in which the Hf atom has already come out onto the surface, 3.2 Å from its site, and has 5 Cl and 1 O as neighbours. Some O and Cl have also changed sites. Around the vacancy, 1 of the surface's own O has changed site. That state's energy includes this, on which the methods can differ much. Its own record lists a doubt.", "r²SCAN+rVV10": 2.75, "HSE06-D3(BJ)": 3.07, "rev-vdW-DF2": 2.35, "RPBE": 1.64, "ωB97M-V": 2.81}]}]}